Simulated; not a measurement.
{"formula": "MgNiAl9", "space_group": "P6_3/mmc", "property": "electric field gradients and quadrupole couplings", "method": {"name": "r²SCAN", "program": "our DFT code", "known_error": "In our tests on 74 crystals, 83 quadrupole couplings of various elements lay typically 10% from the measured ones, and within 25% four times in five, though small ones can be far off."}, "notes": ["The gradients are for atoms at rest. Vzz is the tensor's principal value of largest size. A coupling is the size of eQVzz/h, for the isotope's tabulated quadrupole moment Q (Stone, IAEA, INDC(NDS)-0833, 2021). A site's number counts its element's sites in the structure's order.", "The gradient at Ni is less sure than the known error says. In our repeats of gradients over 0.3 × 10²¹ V/m² that passed our other checks, our DFT code's and VASP's sizes differed by over a quarter at 17 of 48 sites of Ni and 12 of 44 of Ir, against 4% of all others."], "caution": "Some of these results are doubtful; see the notes after them.", "values": {"sites": {"Mg": {"Vzz_1e21_V_per_m2": -0.1, "asymmetry": 0.0, "isotope": "25Mg", "quadrupole_coupling_size_MHz": 0.496, "highest_NQR_line_MHz": 0.149}, "Ni": {"Vzz_1e21_V_per_m2": -0.69, "asymmetry": 0.0, "isotope": "61Ni", "quadrupole_coupling_size_MHz": 2.7, "highest_NQR_line_MHz": 1.35}, "Al1": {"Vzz_1e21_V_per_m2": 1.93, "asymmetry": 0.17, "Vzz_axis": "at right angles to c", "isotope": "27Al", "quadrupole_coupling_size_MHz": 6.83, "highest_NQR_line_MHz": 2.04}, "Al2": {"Vzz_1e21_V_per_m2": 1.74, "asymmetry": 0.21, "Vzz_axis": "at 86° to its shortest bond (to Ni)", "isotope": "27Al", "quadrupole_coupling_size_MHz": 6.16, "highest_NQR_line_MHz": 1.83}}}, "structure": {"cell": {"a": 7.5, "c": 7.73}, "sites": [["Mg", "2b", 0, 0, 0.25], ["Ni", "2c", "1/3", "2/3", 0.25], ["Al", "6h", 0.5264, 0.0528, 0.25], ["Al", "12k", 0.2044, 0.4088, 0.0243]], "relaxed_in": "r²SCAN", "starting_structure": "a guess, made by putting other elements into another crystal's structure, and relaxing or resizing it with learned potentials"}, "ground_state": {"method": "r²SCAN", "program": "our DFT code", "energy_above_hull_meV_per_atom": 48, "magnetic_order": "none"}, "notes_on_the_results": {"notes": ["By Löwdin's projections, Al1's p orbital along the axis of Vzz holds 0.65 electrons, and the two across it 0.71 each on average; Al2's p orbital along the axis of Vzz holds 0.75 electrons, and the two across it 0.77 each on average. These counts move charge from anions to cations, so they compare only between sites with like neighbours, and to about 0.03 electron. In our tests an imbalance of under 0.2 electron followed the gradient poorly.", "At Mg and Ni, a coarser mesh of k-points may change the gradient by up to a quarter, or by 0.04 × 10²¹ V/m² where it is small."]}, "run_times": {"this_property": ["Our DFT code, r²SCAN single point with electric field gradients, 2 runs (22 atoms): 8 s (7×7×7 k-mesh) and 11 s (9×9×9 k-mesh) on 16 vCPUs (AMD EPYC).", "Our DFT code, r²SCAN single point (22 atoms, 7×7×7 k-mesh): 11 s on 16 vCPUs (AMD EPYC).", "Together these used 8.0 vCPU-minutes."]}}